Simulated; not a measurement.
{"material": "amorphous Nb₀.₉Zr₀.₁O₂.₄₅ on monolayer WSe₂", "family": "amorphous insulators on monolayer channels", "design": {"channel": "WSe2", "host": "Nb", "guest": "Zr", "share": 0.1, "nitrogen": 0}, "what": "one cell of amorphous Nb₀.₉Zr₀.₁O₂.₄₅", "formula": "Nb26Zr3O71", "method": "Quenched from the melt with the learned potential PET-MAD, which also gave the vibrations, and relaxed with its cell in r²SCAN (our DFT code). The gap with vibrations is from one snapshot, so its difference from the gap at rest is noisy. A gap is at Γ. It passes over one filled level for every 20 anions, and up to as many empty ones that are spread over fewer than ten atoms. The number of empty levels that are passed over is 0 in r²SCAN, 0 in HSE06, and in dielectric-dependent PBE0 0 at rest and 2 in the snapshot. So those four gaps may not all end on the same level. With no empty level passed over in each, and the same filled ones, the gaps would be 3.43, 4.46, 5.14 and 4.81 eV. Our DFT code is version 0.2.0, and VASP is version 6.6.1, in our patched build r10. PET-MAD gives forces in two ways, as the gradient of its energy and by a quicker direct prediction, which needn't agree with it. This cell was quenched with the gradient, and the glasses in the method's own check against measurements with the direct forces. The optical permittivity is from r²SCAN in VASP.", "check_against_measurements": {"summary": "This method failed its check, against 20 barriers for holes by photoemission on MoS₂ and WS₂ of one or more layers. A change of insulator was 1.31 eV off (root mean square), where 0.5 was allowed and predicting no change gives 1.28. The values were 1.0 eV off, and the worst, one each of TiO₂ and ZnO, 2.5 eV. Three changes of channel on silica were 0.95 eV off, against 0.57. Six conduction edges by internal photoemission were from 0.4 eV too low to 1.4 eV too high. These figures are from before hydrogen was tethered to the anions in the melt. The channel's gap, which the barrier for electrons subtracts, is unchecked, as are the density, the permittivity and the bonds.", "properties": {}}, "caveats": ["By our own rule, a cell is partly crystallised if its cations' strongest Bragg peak is over half a perfect crystal's. Glassy ones have 0.15 to 0.4 of it, and some lie between.", "The hybrid's gaps of these glasses can miss those of real films by about 2 eV either way. Silica's is 9.9 eV against a measured 8.9 (Afanas'ev and Stesmans, 2000)."], "quench_ps": 13.8, "partly_crystallised": false, "density_g_cm3": 4.013, "optical_permittivity_zz": 4.164, "gap_ev": {"r2scan": 3.428, "hse06": 4.461, "dielectric_dependent_pbe0": 5.135, "dielectric_dependent_pbe0_with_vibrations": 5.096}, "cations": {"Nb": {"anions_around": 5.385, "median_bond_angstrom": 1.941}, "Zr": {"anions_around": 6.0, "median_bond_angstrom": 2.094}}, "largest_force_left_ev_angstrom": 0.055, "structure_from_learned_potential": {"lattice_angstrom": [[11.698, 0.0, 0.0], [0.0, 11.698, 0.0], [0.0, 0.0, 11.698]], "sites_fractional": [["O", 0.9176, 0.3283, 0.2275], ["Nb", 0.2168, 0.4147, 0.2474], ["Nb", 0.2067, 0.9254, 0.8964], ["Nb", 0.7084, 0.4398, 0.9008], ["O", 0.858, 0.0377, 0.9192], ["O", 0.7981, 0.1411, 0.407], ["O", 0.1963, 0.7697, 0.8926], ["Nb", 0.9432, 0.067, 0.7679], ["Nb", 0.4073, 0.1023, 0.4632], ["O", 0.7002, 0.6912, 0.4829], ["O", 0.8064, 0.9179, 0.4797], ["O", 0.1561, 0.0886, 0.1878], ["Nb", 0.5364, 0.632, 0.1819], ["Nb", 0.6742, 0.1986, 0.3342], ["O", 0.8513, 0.5247, 0.3661], ["O", 0.969, 0.094, 0.6136], ["O", 0.6809, 0.9789, 0.0213], ["O", 0.5448, 0.5574, 0.3276], ["Nb", 0.8485, 0.7183, 0.8285], ["O", 0.0217, 0.1736, 0.3743], ["Nb", 0.802, 0.4584, 0.1965], ["Nb", 0.4584, 0.936, 0.7048], ["O", 0.779, 0.0319, 0.7311], ["O", 0.0513, 0.7599, 0.2446], ["O", 0.4525, 0.5671, 0.6452], ["O", 0.3546, 0.3473, 0.6852], ["O", 0.2359, 0.5106, 0.5525], ["O", 0.9003, 0.4397, 0.5885], ["O", 0.5569, 0.9648, 0.8295], ["Nb", 0.1433, 0.6038, 0.8843], ["O", 0.3808, 0.2074, 0.0766], ["O", 0.4339, 0.4121, 0.4751], ["Zr", 0.938, 0.0352, 0.4571], ["O", 0.0694, 0.4733, 0.8105], ["O", 0.5886, 0.34, 0.0028], ["O", 0.3883, 0.9392, 0.4427], ["O", 0.1404, 0.5492, 0.2988], ["Nb", 0.6167, 0.9285, 0.1631], ["O", 0.5775, 0.8888, 0.5942], ["O", 0.1334, 0.3141, 0.1617], ["O", 0.5644, 0.4539, 0.814], ["O", 0.7922, 0.4155, 0.0427], ["Nb", 0.8675, 0.9652, 0.0682], ["O", 0.2146, 0.3459, 0.3844], ["O", 0.9591, 0.6726, 0.4652], ["O", 0.9318, 0.5639, 0.1757], ["Nb", 0.9996, 0.7702, 0.606], ["O", 0.9867, 0.6671, 0.8889], ["O", 0.5877, 0.7755, 0.1191], ["Nb", 0.4098, 0.467, 0.7692], ["O", 0.9167, 0.1063, 0.1373], ["O", 0.8241, 0.8301, 0.9486], ["O", 0.6953, 0.3471, 0.2746], ["O", 0.6724, 0.483, 0.5359], ["O", 0.2467, 0.9646, 0.0456], ["O", 0.8051, 0.3751, 0.8025], ["O", 0.2557, 0.8888, 0.2613], ["O", 0.9686, 0.2154, 0.8071], ["O", 0.7515, 0.5929, 0.8831], ["Nb", 0.3314, 0.0767, 0.1526], ["O", 0.9379, 0.8472, 0.7363], ["O", 0.6414, 0.0975, 0.2226], ["O", 0.1128, 0.3178, 0.6223], ["O", 0.6962, 0.5761, 0.1791], ["O", 0.1303, 0.7053, 0.6656], ["Nb", 0.015, 0.206, 0.2237], ["Nb", 0.3472, 0.7964, 0.3729], ["Nb", 0.6693, 0.8444, 0.4724], ["O", 0.366, 0.4088, 0.1968], ["O", 0.5486, 0.1794, 0.4366], ["Nb", 0.7172, 0.9424, 0.8493], ["O", 0.3276, 0.977, 0.8137], ["O", 0.3623, 0.3972, 0.9208], ["Nb", 0.2468, 0.3536, 0.5527], ["O", 0.0186, 0.9043, 0.0651], ["Nb", 0.1092, 0.9219, 0.2036], ["O", 0.7111, 0.8046, 0.7719], ["O", 0.3609, 0.1209, 0.3011], ["Nb", 0.0009, 0.6273, 0.3047], ["O", 0.4868, 0.5362, 0.0684], ["O", 0.0824, 0.0037, 0.8311], ["Nb", 0.443, 0.366, 0.0487], ["O", 0.866, 0.6565, 0.6611], ["O", 0.2917, 0.1901, 0.5135], ["O", 0.4341, 0.6885, 0.4741], ["O", 0.7863, 0.9053, 0.1916], ["O", 0.0074, 0.9647, 0.3095], ["O", 0.4027, 0.7083, 0.2457], ["Zr", 0.9775, 0.3679, 0.7256], ["O", 0.2885, 0.5793, 0.7877], ["O", 0.4597, 0.9794, 0.141], ["O", 0.2267, 0.7441, 0.4555], ["Nb", 0.5227, 0.5339, 0.4847], ["Zr", 0.297, 0.6674, 0.607], ["Nb", 0.8182, 0.5568, 0.5221], ["O", 0.4412, 0.0698, 0.6243], ["O", 0.3726, 0.8052, 0.6792], ["O", 0.5984, 0.8782, 0.332], ["O", 0.0347, 0.8968, 0.5245], ["O", 0.1758, 0.554, 0.0197]]}, "structure_after_r2scan": {"lattice_angstrom": [[11.553, -0.304, 0.168], [-0.304, 11.699, 0.086], [0.168, 0.086, 11.723]], "sites_fractional": [["O", 0.9087, 0.3198, 0.2233], ["Nb", 0.2145, 0.423, 0.2436], ["Nb", 0.2009, 0.9234, 0.9097], ["Nb", 0.7033, 0.4322, 0.8984], ["O", 0.8636, 0.0312, 0.915], ["O", 0.8013, 0.1516, 0.4267], ["O", 0.1909, 0.7682, 0.8983], ["Nb", 0.9538, 0.0622, 0.7625], ["Nb", 0.4055, 0.1079, 0.471], ["O", 0.6929, 0.6867, 0.4955], ["O", 0.7908, 0.9172, 0.4615], ["O", 0.1607, 0.0916, 0.1891], ["Nb", 0.5375, 0.6339, 0.1764], ["Nb", 0.6829, 0.1999, 0.3444], ["O", 0.8461, 0.5285, 0.3625], ["O", 0.9843, 0.0847, 0.6072], ["O", 0.6832, 0.9787, 0.0231], ["O", 0.549, 0.5686, 0.3271], ["Nb", 0.8491, 0.7163, 0.8313], ["O", 0.0198, 0.1721, 0.3656], ["Nb", 0.799, 0.4576, 0.1896], ["Nb", 0.4584, 0.9429, 0.7124], ["O", 0.788, 0.0231, 0.7267], ["O", 0.0526, 0.7592, 0.2421], ["O", 0.4559, 0.5721, 0.6431], ["O", 0.3462, 0.352, 0.6839], ["O", 0.2377, 0.5156, 0.5506], ["O", 0.8964, 0.4393, 0.584], ["O", 0.5623, 0.972, 0.8313], ["Nb", 0.1425, 0.5999, 0.8866], ["O", 0.376, 0.212, 0.0812], ["O", 0.428, 0.4201, 0.4739], ["Zr", 0.935, 0.0334, 0.4535], ["O", 0.0662, 0.4708, 0.8107], ["O", 0.5817, 0.3363, 1.0], ["O", 0.39, 0.9478, 0.4468], ["O", 0.1404, 0.5523, 0.3053], ["Nb", 0.6155, 0.9331, 0.1662], ["O", 0.5777, 0.8984, 0.598], ["O", 0.1338, 0.32, 0.1556], ["O", 0.5609, 0.4478, 0.8088], ["O", 0.7904, 0.4125, 0.0378], ["Nb", 0.8733, 0.957, 0.0651], ["O", 0.2111, 0.3494, 0.3789], ["O", 0.9611, 0.6685, 0.4663], ["O", 0.9414, 0.5551, 0.1735], ["Nb", 0.0025, 0.7661, 0.605], ["O", 0.9828, 0.6598, 0.8882], ["O", 0.5905, 0.7766, 0.1156], ["Nb", 0.4073, 0.4682, 0.768], ["O", 0.9233, 0.1026, 0.1262], ["O", 0.8255, 0.8244, 0.9522], ["O", 0.6914, 0.3472, 0.2758], ["O", 0.6677, 0.4744, 0.5331], ["O", 0.2499, 0.9587, 0.0571], ["O", 0.7995, 0.3674, 0.7989], ["O", 0.26, 0.8988, 0.2678], ["O", 0.9715, 0.2129, 0.7982], ["O", 0.7462, 0.5869, 0.8816], ["Nb", 0.3312, 0.0795, 0.1634], ["O", 0.9418, 0.8431, 0.7368], ["O", 0.6554, 0.0876, 0.2407], ["O", 0.1052, 0.322, 0.6134], ["O", 0.6978, 0.5738, 0.1715], ["O", 0.1342, 0.7084, 0.6628], ["Nb", 0.0123, 0.2077, 0.2155], ["Nb", 0.3612, 0.8025, 0.3678], ["Nb", 0.6522, 0.8364, 0.473], ["O", 0.3672, 0.4193, 0.196], ["O", 0.5526, 0.1861, 0.4451], ["Nb", 0.7197, 0.9384, 0.8504], ["O", 0.3292, 0.9728, 0.8274], ["O", 0.3531, 0.3988, 0.9213], ["Nb", 0.2457, 0.3586, 0.5457], ["O", 0.0282, 0.9043, 0.0607], ["Nb", 0.1129, 0.9189, 0.2049], ["O", 0.7065, 0.7988, 0.7805], ["O", 0.3682, 0.1273, 0.3061], ["Nb", 0.0001, 0.6229, 0.3054], ["O", 0.4926, 0.5397, 0.0585], ["O", 0.0886, 0.0054, 0.8335], ["Nb", 0.4364, 0.3712, 0.0459], ["O", 0.8635, 0.6537, 0.662], ["O", 0.2874, 0.1942, 0.5146], ["O", 0.4479, 0.7036, 0.4757], ["O", 0.7869, 0.9019, 0.191], ["O", 0.0039, 0.9628, 0.3053], ["O", 0.3998, 0.7041, 0.2433], ["Zr", 0.9723, 0.3679, 0.7224], ["O", 0.2879, 0.5816, 0.7882], ["O", 0.464, 0.9831, 0.1473], ["O", 0.2384, 0.7449, 0.4527], ["Nb", 0.5271, 0.5408, 0.4839], ["Zr", 0.303, 0.6715, 0.6067], ["Nb", 0.816, 0.5551, 0.5234], ["O", 0.4341, 0.0753, 0.6323], ["O", 0.3739, 0.8082, 0.6864], ["O", 0.5781, 0.8616, 0.3318], ["O", 0.0289, 0.8931, 0.5177], ["O", 0.1729, 0.549, 0.0216]]}, "run_times": ["r²SCAN and HSE06 on the channel in our DFT code, 2 runs (3 to 12 atoms): 24 to 45 s each on 16 vCPUs (AMD EPYC, Intel Xeon).", "melt and quench of the film with PET-MAD, 16 runs (126 atoms): 1,323 to 2,198 s each on 4 vCPUs (AMD EPYC, Intel Xeon).", "relaxation of the sheet on the film with PET-MAD and D3, 16 runs (162 atoms): 362 to 617 s each on 4 vCPUs (AMD EPYC).", "r²SCAN+rVV10 relaxation of the stack in our DFT code, 16 runs (162 atoms): 83 to 494 s each on 16 vCPUs (AMD EPYC, Intel Xeon).", "melt, quench and vibrations of the glass with PET-MAD, on its energy's gradient, 6 runs (100 atoms): 3,254 to 3,373 s each on 4 vCPUs (AMD EPYC).", "r²SCAN relaxation of the glass in our DFT code, 6 runs (100 atoms): 130 to 1,316 s each on 16 vCPUs (AMD EPYC, Intel Xeon).", "levels of the glass in our DFT code, once with HSE06 and twice with dielectric-dependent PBE0, 6 runs (100 atoms): 239 to 862 s each on 16 vCPUs (AMD EPYC, Intel Xeon)."]}